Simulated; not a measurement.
{"formula": "CdSiAs2", "space_group": "I-42d", "property": "point defect", "of": {"defect": "Eu on Cd's site"}, "method": {"name": "r²SCAN supercell at one k-point, searched from several starting structures in PBEsol, corrected for its size, and set against HSE06's band edges", "program": "VASP 6.6.1, with our DFT code for the band edges and the permittivity, and pydefect 0.10.1 for the correction", "known_error": "Levels of a 4f shell weren't checked against measurement, but in r²SCAN Eu's lay 1.1 and 2.9 eV nearer the valence band, in two crystals, than an empirical model of spectra puts them; formation energies were 0.5 eV off for Schottky and Frenkel pairs, nearly all in halides, and a like calculation of neutral oxygen vacancies was 0.8 eV off."}, "notes": ["Charges from +3 to −3 were calculated, in a supercell of 48 atoms whose images lie 10.8 Å apart. There, at one mean-value k-point, away from Γ, VASP relaxed 26 defect structures with PBEsol, and then, with r²SCAN, the best at each charge that the defect held. A relaxation stops, often at its first step in the second functional, once it is predicted to gain under 4 meV more in the first or 8 meV in the second, and that gain is counted. One that runs out of steps may have up to 50 meV left. The size correction (after Kumagai and Oba) uses a static permittivity of 13.5 to 14.1 by axis.", "Where Eu has a partly filled d or f shell, its levels are less sure, since r²SCAN misplaces such a shell. Spin–orbit coupling is left out, though it is strong in the f shell of Eu.", "Each charge's spin was set by Hund's rule. Only the nearest neighbours are listed, so longer bonds may be left out."], "caution": "Some of these results are doubtful; see the notes after them.", "structure": {"cell": {"a": 5.918, "c": 10.937}, "sites": [["Cd", "4a", 0, 0, 0], ["Si", "4b", 0, 0, 0.5], ["As", "8d", 0.2905, 0.25, 0.125]], "relaxed_in": "r²SCAN", "starting_structure": "a calculated one from the Materials Project"}, "values": {"host_band_gap_eV": 1.43, "stable_charges": [1, 0], "transition_levels": [{"charges": "+1/0", "above_valence_band_eV": 0.36, "below_conduction_band_eV": 1.07}], "formation_energy_with_fermi_level_at_valence_band_top_eV": {"+1": 1.08, "0": 1.44, "-1": 3.29}, "formation_energy_with_fermi_level_in_mid_gap_eV": 1.44, "growth_for_these_energies": {"favours_the_defect": "most", "chemical_potentials_from_elements_at_0_K_eV": {"Eu": -2.79, "Cd": -0.48}, "in_equilibrium_with": ["solid SiAs₂ from the Materials Project", "solid Eu₃Si₂As₄ from the Materials Project"]}, "unpaired_electrons": {"+1": 6, "0": 7}, "capture_of_a_carrier": {"charge_before": 1, "captures": "electron", "zero_phonon_line_eV": 1.07, "relaxation_energy_eV": 0.13, "mean_phonon_energy_meV": 28, "huang_rhys_factor": null, "classical_barrier_to_nonradiative_capture_eV": 1.76, "emission_peak_if_radiative_eV": 0.94, "emission_width_at_300_K_eV": 0.2}}, "ground_state": {"method": "r²SCAN", "program": "our DFT code", "energy_above_hull_meV_per_atom": 0, "magnetic_order": "none"}, "notes_on_the_results": {"notes": ["Aligned by the mean electrostatic potential, HSE06's valence-band top lies 0.20 eV below r²SCAN's, and its conduction-band bottom 0.15 eV above r²SCAN's, whose gap is 1.08 eV with the supercell's settings. Unless it is said below, a deep level stays put while those edges move, so its depth changes by that edge's shift.", "No negative state was found to be stable in the gap (though the crossing (0/−1) lies only 0.42 eV inside the conduction band).", "At a charge of +1, with six unpaired electrons and 94% of the atoms' spin on one Eu, it has 4 As at 2.80 to 3.01 Å, where Cd had 4 As at 2.65 Å, and lies 0.8 Å off the site. At a charge of 0, with seven unpaired electrons and 99% of the atoms' spin on one Eu, it has 4 As at 2.85 to 3.01 Å and 1 Si at 3.41 Å, where Cd had 4 As at 2.65 Å, and lies 0.8 Å off the site, and one As atom has moved 0.8 Å away from the defect's site.", "At a charge of +1 the defect can capture an electron from the conduction-band bottom, which frees 1.07 eV. The atoms then move, by 9.2 amu^½ Å in mass-weighted distance, and give 0.13 eV to phonons, so the emission peaks at 0.94 eV. Of that relaxation, 0.03 eV is the correction for the cell's size, mostly for the ions' polarisation beyond it. The motion and its forces are only those within the cell. By the forces that set off that motion, the phonons' mean energy is 28 meV, and so the Huang–Rhys factor is 4.5. That makes the band 0.14 eV wide at half its height in the cold, and 0.20 eV at 300 K. The two states' parabolas cross 1.8 eV up, which is the classical barrier to capture without light. Any error in HSE06's gap passes into these energies. Stiff modes rule the phonons' mean energy, and far softer ones the atoms' motion, so that Huang–Rhys factor can't be trusted. This isn't the light of a transition within Eu's own d or f shells, which wasn't calculated. In our tests in GaN, this method's emission peaks were 0.15 to 0.9 eV too low.", "With the Fermi level at the valence-band top, the formation energy is 5.46 eV at a charge of −2 and 7.62 eV at −3. By these runs those charges are never stable, and in a larger cell the defect may not keep them.", "The remaining notes are on the crystal's structure and ground state.", "At its size, the gap in r²SCAN is typically 20 to 40% too narrow, by our tests, and can be under half the real one."]}, "run_times": {"this_property": ["Our DFT code, r²SCAN single point (8 atoms, 75 k-points): 4 s on 4 vCPUs (AMD EPYC).", "Our DFT code, HSE06 single point with band energies (8 atoms, 75 k-points, bands at 4 k-points): 55 s on 16 vCPUs (Intel Xeon).", "Our DFT code, r²SCAN single point with band energies (8 atoms, 5×5×5 k-mesh, bands at 4 k-points): 9 s on 4 vCPUs (AMD EPYC).", "Our DFT code, r²SCAN DFPT Γ-point phonons, permittivity and Born charges with their ground state (8 atoms, 147 k-points, 147-point k-mesh for the density and further k-points of its own for the field's response): 3.1 min on 4 vCPUs (Intel Xeon 6975P-C).", "pydefect, finite-size charge corrections, 30 runs: 2 to 3 s each on 4 vCPUs, summing to 61 s.", "Its runs, timed or not, include those on the perfect crystal, and any on an element, but not those behind its hull of competing phases."]}}